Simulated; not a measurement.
{"formula": "Ti6NbZn5", "space_group": "Cmmm", "property": "magnetic moments under pressure", "method": {"name": "r²SCAN, from cells of slightly less and more volume with the shape and atoms relaxed, at 0 K", "program": "dft", "known_error": "In our tests of r²SCAN on three strongly magnetic metals, the net moment's fall with pressure was within 12% of the measured one in two of them, but three times too small in YFe₂, and in 29 crystals whose d ln m/d ln V was 1 or more, another meta-GGA found no magnetic order in half, and typically differed by a factor of two in the rest."}, "caution": "The crystal's structure or ground state is in some doubt; see the notes after the results.", "values": {"log_moment_slope_with_log_volume": 3.68, "hydrostatic_bulk_modulus_GPa": 121}, "structure": {"cell": {"a": 4.478, "b": 13.419, "c": 6.272}, "sites": [["Ti", "4k", 0, 0, 0.2522], ["Ti", "8n", 0, 0.3329, 0.2478], ["Nb", "2b", 0.5, 0, 0], ["Zn", "2c", 0.5, 0, 0.5], ["Zn", "4i", 0, 0.1616, 0], ["Zn", "4j", 0, 0.1675, 0.5]], "relaxed_in": "r²SCAN", "starting_structure": "a calculated one from the Alexandria database"}, "ground_state": {"method": "r²SCAN", "program": "dft", "energy_above_hull_meV_per_atom": 34, "magnetic_order": "antiferromagnetic", "kind_of_order_is_decided_in_this_method": false}, "notes_on_the_results": {"notes": ["With 2% less and more volume (steps of 0.02 in ln V), and the shape and atoms relaxed, in the same magnetic order, the pressure changes by +2.52 and −2.32 GPa, which is a bulk modulus of 121 GPa. Each 1% of volume changes a by 0.32%, b by 0.34% and c by 0.34%.", "The integral of the spin density's size, which is 0.22 μB per atom, changes by −7.64% when squeezed and by +7.09% when stretched, so d ln m/d ln V is 3.68.", "The remaining notes are on the crystal's structure and ground state.", "The magnetic order is undecided, since the lowest states are too close to rank with confidence. DFT often gives a metal weak moments that the real one lacks, so this one's may not be real."]}, "run_times": {"this_property": ["r²SCAN relaxation in a fixed cell, 8 runs (24 atoms, 288 k-points, spin-polarised): from 54 s (2 steps) to 3.6 min (4 steps) on 16 vCPUs (Intel Xeon), summing to 14 min."]}}